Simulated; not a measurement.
{"material": "amorphous SiO₂/largely crystalline HfO₂ with an oxide layer of 75% Ti and 25% Hg", "family": "dipole layers between amorphous silica and largely crystalline hafnia", "design": {"dopant": "Ti", "codopant": "Hg", "share": 25}, "added_cations_1e14_per_cm2": {"Hg": 1.81, "Ti": 5.44}, "method": "Learned potentials made this structure. NEP89 quenched the two films, and PET-MAD relaxed them, and then, with every mass set to 25 u, melted the middle of the stack at 5000 K, held it at 3200 K for 4.5 ps, cooled it to 1400 K in 9 ps and then to 100 K, and relaxed it. r²SCAN at 500 eV (PAW, Γ point, dipole correction) then relaxed it for up to 12 steps, towards 0.12 eV/Å. Atoms tagged 0 stayed where the potentials put them, and those tagged 2 moved as one body. The undoped stacks' and crystalline oxides' values were calculated beforehand in the DFT code, with the same PAW files. A threshold shift is the vacuum step of a blank, which is the same stack with a layer of HfO₂, less this stack's.", "check_against_measurements": "This method missed its check: for six elements, differences between mean shifts were 0.32 V off, where 0.25 was allowed and predicting no change gives 0.44. That supports a large change's direction, and not its size. The other quantities are unchecked. No measured shift was compared for Hg. Measured with Ti alone, in other stacks: about +0.25 V for 1 nm of its oxide (Maeng et al., Applied Physics Letters 96, 082905, 2010).", "limits": "There is no silicon channel, gate metal or fixed charge, and the layer was put at the interface by hand. The potentials have no explicit long-range electrostatics. PET-MAD's energies favour large dipoles more than r²SCAN's do, so it probably exaggerates differences between layers. The slab's free faces can set its gap. The melt's height is fixed by an assumed volume for each oxide, which the added thickness mostly repeats.", "note": "This is one small glass. Its step scatters from glass to glass by 0.6 to 1.2 V, depending on the layer, so only the mean of many is a prediction. A state's shares are as the DFT code divides it among the atoms, and another division would give other shares.", "zero_of_the_shifts": "The blank only adds HfO₂ to HfO₂, which should shift nothing, yet its vacuum step lies 0.26 ± 0.05 V from that of the stack with no layer, for an unknown cause. So the zero of these shifts is unsure by about that much, and those from the blank were mostly more negative than the measured ones.", "threshold_shift_of_all_cells_V": {"mean": -0.39, "standard_error": 0.068, "cells": 112, "mean_from_the_stack_with_no_layer": -0.12}, "r2SCAN": {"vacuum_step_hafnia_less_silica_eV": -1.171, "slab_gap_eV": 0.508, "highest_filled_state_shares": {"Si": 0.0, "O": 0.94, "Hf": 0.03, "Ti": 0.01, "Hg": 0.01}, "lowest_empty_state_shares": {"Si": 0.0, "O": 0.47, "Hf": 0.02, "Ti": 0.05, "Hg": 0.46}, "threshold_shift_V": -0.356, "largest_force_left_eV_per_angstrom": 1.159, "dopants": {"Hg": {"effective_coordination_number": 2.99, "oxygen_bond_angstrom": 2.169, "share_of_its_oxygens_on_Si": 0.0, "share_of_its_oxygens_on_Hf": 0.83}, "Ti": {"effective_coordination_number": 4.48, "oxygen_bond_angstrom": 1.866, "share_of_its_oxygens_on_Si": 0.42, "share_of_its_oxygens_on_Hf": 0.5}}, "Si_O_Si_bridges": 43, "oxygens_on_one_Si": 10, "O_O_bonds": 0}, "structure_from_the_learned_potentials": {"cell_angstrom": [10.5, 10.5, 29.0], "elements": "Si Si O O Si O Si O Si Si O O O O O O Si O O Si O O Si O O O O O Si O O O O Si O O Si Si O O Si O Si Si O O Si Si O O O O O O Si O O O O O O O Si O O Si O Si Si O O Si O O O Hf Hf O Hf Hf O Hf Hf O O O O O O Hf O O O O O O O O O Hf Hf O O O Hf Hf O O O Hf O O O O Hf O Hf O O Hf Hf O Hf Hf Hf Hf O O O O O Hf O Hf O O O O O Hf O O O Hf O O Ti O Ti O Ti O O Ti O O Hg O O O Hg Ti O Ti O O", "tags": "1010111100011110001000011011000000011001111000111010100111000110000100011122122211121221221112212221211211121222212111221211212111222211212111221111111111111111111111", "positions_angstrom": [[10.021, 3.946, 11.523], [3.743, 7.962, 6.203], [10.069, 7.612, 13.131], [6.683, 7.696, 8.098], [9.092, 6.917, 12.077], [1.212, 7.712, 9.574], [5.332, 10.061, 12.37], [2.715, 5.616, 9.222], [7.82, 4.75, 7.256], [2.595, 2.684, 7.532], [5.491, 1.182, 6.369], [3.899, 0.183, 12.915], [8.724, 3.031, 11.652], [6.911, 10.19, 15.878], [5.646, 10.228, 10.758], [7.615, 5.301, 8.774], [2.109, 6.927, 8.512], [10.08, 1.79, 8.368], [6.086, 6.725, 10.526], [6.416, 6.373, 8.982], [4.412, 10.348, 8.331], [3.906, 3.559, 7.851], [4.159, 0.345, 6.795], [4.833, 10.168, 17.599], [5.178, 6.051, 13.056], [9.396, 4.462, 7.092], [6.453, 0.334, 13.232], [3.57, 2.803, 12.681], [6.806, 7.455, 6.486], [1.114, 6.364, 7.38], [6.284, 1.548, 8.865], [2.072, 2.208, 8.968], [2.573, 7.153, 5.35], [4.028, 4.717, 8.972], [5.128, 5.672, 8.319], [0.141, 3.75, 10.023], [10.18, 8.267, 9.608], [6.64, 1.864, 7.3], [7.368, 5.939, 6.23], [2.272, 1.909, 14.612], [10.29, 0.108, 11.61], [9.561, 5.412, 11.917], [0.068, 8.826, 14.116], [9.496, 8.738, 6.558], [3.752, 9.564, 5.902], [1.523, 3.654, 6.859], [3.633, 1.534, 13.798], [0.574, 2.242, 9.588], [4.402, 4.198, 10.456], [0.493, 5.216, 5.163], [7.58, 7.042, 12.624], [6.892, 3.44, 7.023], [0.711, 3.608, 12.561], [9.544, 8.254, 8.119], [1.056, 6.641, 5.788], [9.158, 7.468, 10.551], [10.349, 9.7, 10.264], [0.58, 1.396, 10.975], [3.296, 7.754, 7.767], [2.926, 1.389, 6.641], [8.011, 1.134, 6.902], [8.75, 0.408, 11.916], [4.55, 2.855, 11.337], [10.473, 7.84, 5.605], [5.292, 7.533, 5.87], [9.605, 1.288, 6.874], [10.063, 10.273, 6.493], [5.107, 0.664, 9.571], [0.107, 3.94, 6.155], [7.954, 8.522, 6.016], [10.096, 2.412, 5.766], [6.038, 7.05, 12.13], [0.99, 2.493, 20.153], [8.866, 6.041, 19.354], [1.959, 4.031, 22.02], [8.678, 0.53, 23.402], [8.188, 2.013, 17.915], [4.677, 7.536, 21.827], [3.432, 0.532, 23.412], [6.093, 2.282, 22.302], [8.705, 8.578, 19.111], [4.48, 5.518, 17.571], [2.846, 3.654, 19.615], [9.929, 4.034, 21.816], [9.956, 3.343, 17.832], [9.928, 0.533, 21.82], [4.728, 2.286, 23.778], [5.916, 8.965, 20.108], [4.678, 0.536, 21.824], [0.845, 5.782, 22.302], [9.385, 9.258, 15.12], [5.036, 5.018, 15.602], [4.826, 1.725, 14.856], [9.926, 7.534, 21.817], [1.958, 7.534, 22.022], [7.819, 2.265, 14.143], [9.976, 2.285, 23.776], [7.536, 9.283, 23.826], [7.535, 5.778, 23.831], [8.803, 9.524, 17.03], [6.092, 9.282, 22.304], [4.653, 3.712, 18.52], [6.877, 2.483, 16.572], [2.285, 2.283, 23.837], [10.497, 7.631, 19.305], [1.875, 0.474, 19.601], [6.533, 5.375, 17.977], [2.286, 9.283, 23.836], [0.753, 9.329, 20.224], [3.43, 7.532, 23.414], [7.207, 0.532, 22.01], [4.678, 4.04, 21.826], [1.958, 0.532, 22.024], [7.264, 8.03, 17.1], [0.845, 2.282, 22.306], [5.999, 2.164, 20.222], [0.898, 2.346, 16.802], [6.124, 5.968, 20.316], [9.977, 9.279, 23.776], [8.681, 7.529, 23.403], [9.935, 4.337, 19.606], [7.534, 2.28, 23.825], [5.253, 0.357, 19.452], [7.164, 7.288, 19.018], [0.844, 9.282, 22.305], [3.873, 7.745, 19.778], [7.208, 4.032, 22.012], [5.023, 7.471, 18.15], [9.572, 0.975, 16.923], [3.486, 1.735, 19.711], [7.204, 7.53, 22.018], [3.43, 4.032, 23.413], [9.976, 5.78, 23.773], [8.681, 4.03, 23.401], [3.49, 5.696, 19.472], [5.334, 8.465, 12.469], [4.727, 5.783, 23.788], [8.143, 3.348, 19.5], [2.284, 5.783, 23.833], [6.296, 4.098, 19.612], [0.814, 5.705, 20.191], [7.329, 0.396, 18.548], [4.729, 9.285, 23.782], [6.09, 5.78, 22.309], [1.656, 0.76, 17.718], [3.045, 6.397, 16.386], [5.64, 8.904, 16.578], [3.445, 9.705, 19.88], [7.633, 1.801, 12.404], [4.789, 7.976, 15.292], [1.551, 7.495, 16.804], [2.081, 3.588, 17.846], [1.279, 8.239, 15.054], [1.813, 3.726, 13.924], [6.048, 2.605, 11.806], [4.098, 1.658, 10.338], [9.535, 5.402, 16.03], [0.062, 8.677, 17.484], [2.166, 7.811, 18.571], [0.469, 9.984, 12.968], [7.178, 4.797, 15.39], [4.128, 6.254, 14.608], [0.419, 6.21, 17.428], [6.567, 1.308, 15.107], [2.674, 5.318, 13.961], [0.672, 3.752, 15.316]]}, "structure_after_r2SCAN": {"cell_angstrom": [10.5, 10.5, 29.0], "elements": "Si Si O O Si O Si O Si Si O O O O O O Si O O Si O O Si O O O O O Si O O O O Si O O Si Si O O Si O Si Si O O Si Si O O O O O O Si O O O O O O O Si O O Si O Si Si O O Si O O O Hf Hf O Hf Hf O Hf Hf O O O O O O Hf O O O O O O O O O Hf Hf O O O Hf Hf O O O Hf O O O O Hf O Hf O O Hf Hf O Hf Hf Hf Hf O O O O O Hf O Hf O O O O O Hf O O O Hf O O Ti O Ti O Ti O O Ti O O Hg O O O Hg Ti O Ti O O", "tags": "1010111100011110001000011011000000011001111000111010100111000110000100011122122211121221221112212221211211121222212111221211212111222211212111221111111111111111111111", "positions_angstrom": [[10.102, 4.025, 11.397], [3.743, 7.962, 6.203], [10.364, 7.366, 12.981], [6.683, 7.696, 8.098], [9.164, 6.93, 12.016], [1.244, 7.76, 9.569], [5.434, 10.013, 12.305], [2.72, 5.62, 9.241], [7.82, 4.75, 7.256], [2.595, 2.684, 7.532], [5.491, 1.182, 6.369], [3.991, 0.109, 12.847], [9.014, 2.945, 11.86], [7.212, 9.905, 15.572], [5.716, 10.176, 10.705], [7.615, 5.301, 8.774], [2.109, 6.927, 8.512], [10.08, 1.79, 8.368], [6.204, 6.779, 10.514], [6.416, 6.373, 8.982], [4.412, 10.348, 8.331], [3.906, 3.559, 7.851], [4.159, 0.345, 6.795], [5.282, 9.918, 17.332], [5.34, 5.92, 12.859], [9.396, 4.462, 7.092], [6.523, 0.36, 13.164], [3.808, 2.752, 12.718], [6.806, 7.455, 6.486], [1.114, 6.364, 7.38], [6.284, 1.548, 8.865], [2.072, 2.208, 8.968], [2.573, 7.153, 5.35], [4.028, 4.717, 8.972], [5.128, 5.672, 8.319], [0.062, 3.758, 9.878], [10.225, 8.342, 9.569], [6.64, 1.864, 7.3], [7.368, 5.939, 6.23], [2.37, 1.775, 14.476], [10.366, 0.107, 11.534], [9.321, 5.378, 11.7], [0.36, 8.64, 13.898], [9.496, 8.738, 6.558], [3.752, 9.564, 5.902], [1.523, 3.654, 6.859], [3.795, 1.419, 13.78], [0.572, 2.248, 9.558], [4.44, 4.182, 10.45], [0.493, 5.216, 5.163], [7.705, 7.152, 12.665], [6.892, 3.44, 7.023], [1.003, 4.0, 12.209], [9.544, 8.254, 8.119], [1.056, 6.641, 5.788], [9.21, 7.618, 10.567], [10.383, 9.832, 10.108], [0.607, 1.47, 10.995], [3.296, 7.754, 7.767], [2.926, 1.389, 6.641], [8.011, 1.134, 6.902], [8.833, 0.365, 11.962], [4.706, 2.84, 11.29], [10.473, 7.84, 5.605], [5.292, 7.533, 5.87], [9.605, 1.288, 6.874], [10.063, 10.273, 6.493], [5.135, 0.635, 9.555], [0.107, 3.94, 6.155], [7.954, 8.522, 6.016], [10.096, 2.412, 5.766], [6.184, 7.056, 12.109], [1.388, 2.166, 19.773], [9.261, 5.679, 19.071], [2.432, 3.69, 21.656], [9.151, 0.189, 23.038], [8.714, 1.658, 17.68], [5.15, 7.195, 21.462], [3.904, 0.192, 23.047], [6.565, 1.941, 21.937], [9.188, 8.204, 18.842], [4.745, 5.286, 17.285], [3.218, 3.364, 19.281], [10.402, 3.694, 21.452], [10.359, 3.104, 17.46], [10.401, 0.192, 21.456], [5.2, 1.945, 23.414], [6.359, 8.655, 19.755], [5.15, 0.195, 21.46], [1.318, 5.442, 21.938], [9.681, 8.968, 14.915], [5.279, 4.788, 15.338], [4.894, 1.475, 14.95], [10.399, 7.193, 21.452], [2.431, 7.194, 21.657], [7.784, 2.319, 14.193], [10.449, 1.944, 23.412], [8.009, 8.942, 23.461], [8.008, 5.437, 23.466], [9.224, 9.257, 16.866], [6.565, 8.942, 21.94], [5.028, 3.483, 18.21], [7.126, 2.061, 16.639], [2.758, 1.942, 23.473], [10.946, 7.292, 19.079], [2.261, 0.178, 19.261], [7.026, 5.025, 17.474], [2.759, 8.942, 23.472], [1.204, 9.02, 19.891], [3.903, 7.192, 23.049], [7.68, 0.191, 21.646], [5.15, 3.699, 21.462], [2.43, 0.192, 21.659], [7.702, 7.751, 16.851], [1.318, 1.941, 21.941], [6.458, 1.8, 19.824], [1.304, 2.022, 16.406], [6.544, 5.575, 19.889], [10.45, 8.938, 23.412], [9.154, 7.188, 23.038], [10.351, 3.999, 19.292], [8.007, 1.939, 23.461], [5.561, 0.056, 19.198], [7.615, 6.977, 18.747], [1.317, 8.941, 21.94], [4.298, 7.445, 19.513], [7.681, 3.692, 21.647], [5.441, 7.14, 17.863], [10.037, 0.756, 16.495], [3.887, 1.436, 19.372], [7.677, 7.19, 21.654], [3.903, 3.691, 23.048], [10.449, 5.439, 23.409], [9.153, 3.689, 23.037], [3.847, 5.432, 19.184], [5.441, 8.438, 12.486], [5.2, 5.442, 23.424], [8.615, 2.967, 19.237], [2.757, 5.442, 23.468], [6.738, 3.704, 19.213], [1.268, 5.353, 19.829], [8.09, -0.081, 18.167], [5.202, 8.944, 23.418], [6.563, 5.439, 21.945], [2.108, 0.529, 17.376], [3.312, 6.207, 16.164], [6.048, 8.585, 16.371], [3.841, 9.401, 19.556], [7.759, 1.811, 12.393], [5.124, 7.722, 15.109], [1.893, 7.46, 16.544], [2.464, 3.352, 17.492], [1.661, 8.149, 14.763], [2.046, 3.664, 13.577], [6.244, 2.624, 11.672], [4.154, 1.622, 10.375], [10.194, 5.003, 15.718], [0.594, 8.636, 17.295], [2.572, 7.497, 18.32], [0.627, 9.842, 12.767], [7.47, 4.144, 15.543], [4.389, 6.069, 14.441], [0.649, 6.196, 17.151], [6.654, 1.019, 15.097], [2.826, 5.203, 13.831], [0.722, 3.476, 14.877]]}, "run_times": ["melt and quench of 2 cells with the learned potential PET-MAD, 64 runs (166 atoms): 3,304 to 5,383 s each on 4 vCPUs (AMD EPYC, Intel Xeon).", "r²SCAN relaxation, 123 runs (166 atoms): 114 to 1,283 s each on 16 vCPUs (AMD EPYC, Intel Xeon).", "HSE06 single point, 4 runs (166 atoms): 434 to 530 s each on 16 vCPUs (AMD EPYC)."]}